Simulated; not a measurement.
{"formula": "InNbO4", "space_group": "P2/c", "property": "point defect", "of": {"defect": "Yb on In's site"}, "method": {"name": "r²SCAN supercell at one k-point, searched from several starting structures in PBEsol, corrected for its size, and set against HSE06's band edges", "program": "VASP 6.6.1, with our DFT code for the band edges and the permittivity, and pydefect 0.10.1 for the correction", "known_error": "Levels of a 4f shell weren't checked against measurement, but in r²SCAN Eu's lay 1.1 and 2.9 eV nearer the valence band, in two crystals, than an empirical model of spectra puts them; formation energies were 0.5 eV off for Schottky and Frenkel pairs, nearly all in halides, and a like calculation of neutral oxygen vacancies was 0.8 eV off."}, "notes": ["Charges from +1 to −1 were calculated, in a supercell of 96 atoms whose images lie 11.3 Å apart. There, at one mean-value k-point, away from Γ, VASP relaxed 19 defect structures with PBEsol, and then, with r²SCAN, the best at each charge that the defect held. A relaxation stops, often at its first step in the second functional, once it is predicted to gain under 4 meV more in the first or 8 meV in the second, and that gain is counted. One that runs out of steps may have up to 50 meV left. The size correction (after Kumagai and Oba) uses a static permittivity of 16 to 26 by axis.", "The remaining notes are on the crystal's structure and ground state.", "In a wide-gap oxide of Ti, V, Nb, Ta, Mo or W, the gap in r²SCAN is typically 0 to 15% below the measured edge of absorption, by our tests."], "caution": "Some of these results are doubtful; see the notes after them.", "values": {"host_band_gap_eV": 4.8, "stable_charges": [0, -1], "transition_levels": [{"charges": "0/-1", "above_valence_band_eV": 3.87, "below_conduction_band_eV": 0.93}], "formation_energy_with_fermi_level_at_valence_band_top_eV": {"+1": 0.29, "0": 0.28, "-1": 4.15}, "formation_energy_with_fermi_level_in_mid_gap_eV": 0.28, "growth_for_these_energies": {"favours_the_defect": "most", "chemical_potentials_from_elements_at_0_K_eV": {"Yb": -7.51, "In": -2.98}, "in_equilibrium_with": ["solid YbNbO₄ from the Materials Project"]}, "unpaired_electrons": {"0": 1, "-1": 0}, "capture_of_a_carrier": {"charge_before": -1, "captures": "hole", "zero_phonon_line_eV": 3.87, "relaxation_energy_eV": 0.43, "mean_phonon_energy_meV": 83, "huang_rhys_factor": 5.2, "classical_barrier_to_nonradiative_capture_eV": 6.8, "emission_peak_if_radiative_eV": 3.44, "emission_width_at_300_K_eV": 0.47}}, "structure": {"cell": {"a": 4.858, "b": 5.798, "c": 5.153, "beta": 91.02}, "sites": [["In", "2e", 0, 0.1811, 0.25], ["Nb", "2f", 0.5, 0.6782, 0.25], ["O", "4g", 0.2403, 0.1188, 0.5985], ["O", "4g", 0.2851, 0.3974, 0.0615]], "relaxed_in": "r²SCAN", "starting_structure": "a measured one from the Crystallography Open Database"}, "ground_state": {"method": "r²SCAN", "program": "our DFT code", "energy_above_hull_meV_per_atom": 0, "magnetic_order": "none"}, "notes_on_the_results": {"notes": ["Aligned by the mean electrostatic potential, HSE06's valence-band top lies 0.73 eV below r²SCAN's, and its conduction-band bottom 0.35 eV above r²SCAN's, whose gap is 3.73 eV with the supercell's settings. Unless it is said below, a deep level stays put while those edges move, so its depth changes by that edge's shift.", "With r²SCAN, VASP also ran the states that are stable or nearly so in a larger supercell, of 240 atoms whose images lie 15.5 Å apart, but not every run there finished and came to rest. So they all keep the first cell's energies.", "No positive state was found to be stable in the gap (though the crossing (+1/0) lies only 0.01 eV inside the valence band).", "At a charge of −1, it has 6 O at 2.18 to 2.33 Å, where In had 6 O at 2.12 to 2.24 Å. At a charge of 0, with one unpaired electron and 95% of the atoms' spin on one Yb, it has 6 O at 2.14 to 2.30 Å, where In had 6 O at 2.12 to 2.24 Å.", "At a charge of −1 the defect can capture a hole from the valence-band top, which frees 3.87 eV. The atoms then move, by 0.7 amu^½ Å in mass-weighted distance, and give 0.43 eV to phonons, so the emission peaks at 3.44 eV. Of that relaxation, 0.26 eV is the correction for the cell's size, mostly for the ions' polarisation beyond it. The motion and its forces are only those within the cell. By the forces that set off that motion, the phonons' mean energy is 83 meV, and so the Huang–Rhys factor is 5.2. That makes the band 0.45 eV wide at half its height in the cold, and 0.47 eV at 300 K. The two states' parabolas cross 6.8 eV up, which is the classical barrier to capture without light. Any error in HSE06's gap passes into these energies. Stiff modes rule the phonons' mean energy, so the Huang–Rhys factor is a lower bound. This isn't the light of a transition within Yb's own d or f shells, which wasn't calculated. The hole is taken from its band's edge, though by this method it first traps itself in this crystal, by 0.57 eV, which would lower the zero-phonon line by as much. In our tests in GaN, this method's emission peaks were 0.15 to 0.9 eV too low.", "At a charge of +1 at least one starting structure didn't settle, or rearranged the whole cell, and is left out. Where Yb has a partly filled d or f shell, its levels are less sure, since r²SCAN misplaces such a shell. Spin–orbit coupling is left out, though it is strong in the f shell of Yb.", "O₂ is taken as no richer than at 1000 K and 1 bar, and all else is at 0 K. With the Fermi level less than 0.65 eV below the conduction-band bottom its energy is below zero, so it would form until it had pushed the Fermi level back.", "At a charge of +1, where it isn't stable, the last carriers may be the band's own, which only so small a cell holds near the defect. Only the nearest neighbours are listed, so longer bonds may be left out. In such a compound of Nb, HSE06's gap may be too wide as well as too narrow, and the levels' depths err with it. The edges' error also passes into the formation energies of charged states, and of those with a shallow or localised carrier."]}, "run_times": {"this_property": ["Our DFT code, r²SCAN single point (12 atoms, 72 k-points): 4 s on 4 vCPUs (AMD EPYC 9R45).", "Our DFT code, HSE06 single point with band energies (12 atoms, 36 k-points, bands at 12 k-points): 70 s on 16 vCPUs (AMD EPYC).", "Our DFT code, r²SCAN single point with band energies (12 atoms, 128 k-points, bands at 4 k-points): 10 s on 4 vCPUs (AMD EPYC).", "Our DFT code, r²SCAN DFPT Γ-point phonons, permittivity and Born charges with their ground state (12 atoms, 72 k-points, further k-points of its own for the field's response): 79 s on 4 vCPUs (Intel Xeon Platinum 8375C).", "pydefect, finite-size charge corrections, 15 runs: 2 to 4 s each on 4 vCPUs, summing to 44 s.", "Its runs, timed or not, include those on the perfect crystal, and any on an element, but not those behind its hull of competing phases."]}}